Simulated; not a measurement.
{"formula": "SrMg2RuGa", "space_group": "P4/mmm", "property": "Bader charges", "method": {"name": "r²SCAN, with Bader's analysis of the density", "program": "our DFT code", "known_error": "In our tests on over 100 crystals, our DFT code's and VASP's mean charges of an element differed by 0.01 e in the median, and by about 0.3 e at most, in perchlorates, where our DFT code's match a calculation with all the electrons."}, "notes": ["A Bader charge is not an oxidation state: in a salt it's usually smaller, and in an alloy it also counts how the atoms share the space.", "Our own script averages the atoms' charges, and gives any maximum of the density on a bond between two like atoms of a non-metal or metalloid to those atoms.", "Electrons between the atoms, as in an electride, count as an atom's unless the density has a maximum there."], "structure": {"cell": {"a": 4.992, "c": 4.849}, "sites": [["Sr", "1a", 0, 0, 0], ["Mg", "2e", 0, 0.5, 0.5], ["Ru", "1d", 0.5, 0.5, 0.5], ["Ga", "1c", 0.5, 0.5, 0]], "relaxed_in": "r²SCAN", "starting_structure": "a calculated one from the Alexandria database"}, "values": {"mean_charges_e": {"Sr": 1.34, "Mg": 1.23, "Ru": -3.41, "Ga": -0.39}, "mean_basin_volumes_Å3": {"Sr": 22.4, "Mg": 10.9, "Ru": 49.1, "Ga": 27.5}}, "ground_state": {"method": "r²SCAN", "program": "our DFT code", "energy_above_hull_meV_per_atom": 80, "magnetic_order": "none"}, "run_times": {"this_property": ["Our DFT code, r²SCAN single point with Bader charges (5 atoms, 686 k-points): 23 s on 4 vCPUs (Intel Xeon)."]}}